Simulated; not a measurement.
{"formula": "C13H9Fe2NO6S", "space_group": "P-1", "property": "orbital make-up of the electronic states", "method": {"name": "r²SCAN+rVV10, with Löwdin's projections of the states", "program": "our DFT code", "known_error": "In our tests on 61 crystals, our DFT code and VASP agreed within 0.05 eV on a centre and 1 point on a share nine times in ten, but another choice of orbitals often changes a share by 10 to 60% of itself, and typically moves a centre by 0.1 eV, or by 0.3 for an early metal's d and 0.7 for a metal's p."}, "notes": ["Our DFT code projects the states on free atoms' orbitals, made orthogonal by Löwdin's method, and our own script averages over energy, so counts and shares are approximate.", "A shell's centre is the mean energy of the middle 80% of its filled states, over all its element's atoms, and its marks are the means around their 10% and 90% points. Its count includes its share of the bonds, so a formally empty shell has one too.", "Energies are from the valence-band top, and states are counted down to −12 eV. A shell may have gaps between its marks, so its centre is a mean and needn't be a level. Weight in a distant band can pull a mark far out, and the centre too.", "The shares of the highest filled and the lowest empty state are means over any states that are degenerate with them. Those within 0.3 eV can differ, since a flatter band nearby can outweigh that state.", "The rest of the states lies in shells that aren't named, such as most elements' outer s, or in no orbital, as between the atoms. Most metals' empty p shells aren't projected on, so their neighbours' counts and shares take in part of that weight.", "The remaining notes are on the crystal's structure and ground state.", "In a crystal of molecules, the gap in r²SCAN+rVV10 was typically 35 to 45% narrower than by G₀W₀ in our tests."], "caution": "Some of these results are doubtful; see the notes after them.", "structure": {"cell": {"a": 7.774, "b": 8.133, "c": 12.375, "alpha": 97.61, "beta": 94.07, "gamma": 108.63}, "sites": [["N", "2i", 0.0637, 0.2098, 0.3], ["H", "2i", 0.0367, 0.3907, 0.425], ["H", "2i", 0.0346, 0.0637, 0.9167], ["H", "2i", 0.1417, 0.8898, 0.155], ["H", "2i", 0.1561, 0.2261, 0.7441], ["H", "2i", 0.1902, 0.8266, 0.4897], ["H", "2i", 0.2892, 0.1446, 0.5744], ["H", "2i", 0.3029, 0.6751, 0.0507], ["H", "2i", 0.4089, 0.7985, 0.1799], ["H", "2i", 0.4534, 0.2391, 0.9248], ["Fe", "2i", 0.2384, 0.3998, 0.2293], ["Fe", "2i", 0.5056, 0.2826, 0.2193], ["C", "2i", 0.0089, 0.0392, 0.2532], ["C", "2i", 0.0093, 0.7474, 0.6094], ["C", "2i", 0.08, 0.9919, 0.1489], ["C", "2i", 0.0722, 0.4831, 0.1818], ["C", "2i", 0.117, 0.0911, 0.703], ["C", "2i", 0.1358, 0.8693, 0.5622], ["C", "2i", 0.1907, 0.0456, 0.6096], ["C", "2i", 0.3361, 0.5514, 0.3491], ["C", "2i", 0.3389, 0.5664, 0.6741], ["C", "2i", 0.3545, 0.817, 0.8532], ["C", "2i", 0.4172, 0.5384, 0.1527], ["C", "2i", 0.433, 0.1291, 0.3066], ["C", "2i", 0.4219, 0.7043, 0.1118], ["O", "2i", 0.0296, 0.4524, 0.8505], ["O", "2i", 0.2332, 0.4651, 0.6077], ["O", "2i", 0.2612, 0.8803, 0.8981], ["O", "2i", 0.3832, 0.0274, 0.3639], ["O", "2i", 0.4041, 0.6551, 0.4264], ["O", "2i", 0.453, 0.5176, 0.8661], ["S", "2i", 0.2414, 0.1793, 0.1052]], "relaxed_in": "r²SCAN+rVV10", "starting_structure": "a measured one from the Crystallography Open Database"}, "values": {"filled_shells": {"N 2p": {"electrons_per_atom": 3.6, "centre_eV": -5.59, "lower_mark_eV": -10.9, "upper_mark_eV": -2.7}, "H 1s": {"electrons_per_atom": 0.7, "centre_eV": -6.15, "lower_mark_eV": -9.8, "upper_mark_eV": -3.7}, "Fe 3d": {"electrons_per_atom": 6.8, "centre_eV": -1.86, "lower_mark_eV": -6.1, "upper_mark_eV": -0.4}, "C 2p": {"electrons_per_atom": 2.5, "centre_eV": -5.77, "lower_mark_eV": -8.8, "upper_mark_eV": -2.1}, "O 2p": {"electrons_per_atom": 4.4, "centre_eV": -6.4, "lower_mark_eV": -9.3, "upper_mark_eV": -2.7}, "S 3p": {"electrons_per_atom": 4.2, "centre_eV": -3.25, "lower_mark_eV": -6.6, "upper_mark_eV": -1.3}}, "shares_within_0.3_eV_of_the_valence_band_top_percent": {"Fe 3d": 56, "C 2p": 15, "O 2p": 8, "S 3p": 5, "the rest": 15}, "shares_within_0.3_eV_of_the_conduction_band_bottom_percent": {"Fe 3d": 40, "C 2p": 22, "O 2p": 11, "S 3p": 10, "H 1s": 2, "N 2p": 1, "the rest": 15}, "shares_of_the_highest_filled_state_percent": {"Fe 3d": 56, "C 2p": 15, "O 2p": 8, "S 3p": 6, "the rest": 15}, "shares_of_the_lowest_empty_state_percent": {"Fe 3d": 45, "C 2p": 19, "O 2p": 13, "S 3p": 5, "H 1s": 1, "the rest": 17}}, "ground_state": {"method": "r²SCAN+rVV10", "program": "our DFT code", "energy_above_hull_meV_per_atom": 296, "magnetic_order": "none"}, "notes_on_the_results": {"notes": ["What a shell has below the lowest energy that is counted, as in the 2s bands of N, O and F, is left out, so its count can be short. That limit may run through a band here, so the marks and centres of N 2p may depend on it.", "The remaining notes are on the crystal's structure and ground state.", "Its volume ends 8% smaller than in the measured structure from which it began. The calculation leaves out thermal and zero-point expansion."]}, "run_times": {"this_property": ["Our DFT code, r²SCAN+rVV10 single point with density of states (64 atoms, 48 k-points, 320-point k-mesh for the density of states): 4.5 min on 16 vCPUs (Intel Xeon)."]}}